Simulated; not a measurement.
{"material": "amorphous Ge₂₃Sb₂₃Se₂₉Te₂₅", "nominal_atomic_percent": {"Ge": 23.0, "Sb": 23.0, "Se": 29.0, "Te": 25.0}, "how_its_cells_were_made": "A learned potential (a NEP) cooled 6 melts of about 101 atoms (starting temperature 1200 K) at 0.7 K/ps, under 0.3 GPa, and another, PET-MAD, annealed them. VASP, in r²SCAN+rVV10 without spin, then relaxed each glass's atoms and volume at 0 K. The melts were cooled under a load, which was chosen to bring six trial glasses near their measured densities. So fast a quench leaves more disorder than a real glass has, and the composition may really crystallise or unmix.", "remarks": ["Some of these results are doubtful; see the notes after them."], "cell": "Number 4 of 5. One cell's values scatter about the glass's.", "atoms_in_the_cell": {"Ge": 22, "Sb": 22, "Se": 28, "Te": 24}, "structure": {"method": "A learned potential's quench, last relaxed in r²SCAN+rVV10 by our DFT code.", "cubic_cell_side_angstrom": 14.397, "positions_angstrom": {"Ge": [[10.43, 13.45, 1.56], [7.57, 5.72, 12.37], [1.3, 7.31, 2.75], [8.96, 7.9, 0.65], [7.61, 2.99, 0.28], [11.07, 0.69, 14.22], [7.53, 1.66, 7.5], [6.65, 9.06, 12.49], [6.58, 0.78, 0.82], [6.64, 2.86, 10.49], [0.11, 0.46, 12.12], [6.42, 0.07, 4.07], [0.07, 2.56, 6.62], [2.17, 13.86, 8.08], [4.05, 1.29, 7.09], [4.47, 2.81, 9.19], [12.26, 10.25, 8.02], [9.75, 12.43, 8.58], [7.94, 13.19, 1.42], [4.7, 9.36, 5.36], [1.0, 7.91, 0.33], [13.24, 5.63, 12.83]], "Sb": [[11.95, 3.32, 3.96], [5.37, 8.79, 8.77], [3.56, 11.97, 11.06], [7.57, 0.32, 10.96], [1.19, 3.07, 10.59], [10.29, 11.29, 5.02], [3.31, 1.61, 13.86], [7.27, 8.2, 4.75], [11.8, 4.61, 7.88], [11.35, 11.29, 0.16], [11.9, 7.25, 2.64], [14.39, 9.74, 10.97], [7.93, 11.68, 6.71], [3.66, 11.99, 14.02], [1.05, 9.2, 4.65], [8.32, 4.87, 2.53], [3.87, 5.48, 5.01], [13.71, 1.51, 2.52], [2.37, 6.5, 12.81], [10.74, 4.99, 11.57], [2.38, 13.59, 4.14], [13.91, 12.01, 1.7]], "Se": [[1.0, 12.77, 6.16], [3.22, 1.4, 10.81], [13.04, 7.64, 14.27], [4.43, 10.74, 7.32], [3.49, 6.35, 2.58], [9.75, 0.24, 9.46], [8.13, 4.7, 10.06], [0.28, 6.71, 11.15], [12.23, 1.87, 6.15], [1.31, 14.3, 14.17], [3.3, 7.64, 6.36], [6.89, 7.23, 1.41], [9.94, 9.61, 1.99], [14.34, 4.83, 7.33], [10.26, 5.79, 0.82], [12.2, 13.86, 3.24], [0.04, 9.48, 8.35], [5.79, 2.49, 5.88], [6.8, 12.07, 3.13], [0.33, 1.2, 8.55], [13.33, 10.11, 3.38], [5.33, 14.31, 13.28], [9.02, 8.54, 12.75], [4.62, 13.47, 5.5], [14.01, 5.68, 3.25], [5.72, 7.11, 11.56], [6.44, 5.75, 5.1], [12.57, 2.44, 0.35]], "Te": [[5.35, 9.79, 0.22], [9.54, 2.26, 3.09], [7.96, 8.52, 7.52], [1.04, 10.44, 14.07], [2.8, 9.26, 10.89], [11.56, 6.88, 9.61], [5.7, 3.7, 12.91], [0.98, 4.2, 13.78], [6.54, 10.8, 10.55], [10.81, 10.57, 10.17], [11.91, 12.71, 7.0], [4.41, 1.4, 2.16], [8.51, 12.28, 13.49], [3.14, 5.02, 9.63], [5.95, 14.05, 8.59], [9.88, 6.23, 4.61], [11.26, 8.8, 6.11], [3.19, 10.54, 3.4], [12.02, 2.94, 10.17], [8.68, 14.29, 5.7], [12.2, 13.54, 12.45], [1.95, 2.19, 4.89], [9.39, 2.15, 12.86], [0.71, 12.63, 10.51]]}}, "density": {"method": "The volume that VASP's r²SCAN+rVV10 gave after the learned potential's quench.", "known_error": "It was about 4% under the measured density in 32 chalcogenide glasses and films.", "g_per_cm3": 5.31}, "thermal_conductivity": {"method": "Calculated by the harmonic theory of Allen and Feldman, in r²SCAN+rVV10 without spin, by our plane-wave PAW DFT code. That relaxed the cell's atoms again at its volume, to 0.003 eV/Å, and found its force constants by perturbation theory, at 300 eV and Γ. They were interpolated to 4×4×4 wavevectors, with the long-ranged forces of the Born charges. A mode's diffusivity sums its couplings to the others by the heat flux, and we gave that sum's delta function a Gaussian's standard deviation of 0.35 meV, which is four spacings of the lower half of the modes. The modes have Bose–Einstein statistics, and the structure is frozen at every temperature. Anharmonicity, the long free paths of sound waves, any electrons' heat and a film's interfaces are left out.", "known_error": "It usually reads low, and it failed its check on changes. For about 35 chalcogenide glasses and films at room temperature, it gave a median of about 0.75 of the measured value, and 0.6 to 1.15 for eight in ten. Most bulk selenides read about 0.7, as did Ge₂Sb₂Te₅, the best-measured film, while one laboratory's films and two Te-rich glasses mostly read high. It followed the changes among bulk Ge–Ga–Se glasses, but among like tellurides it did worse than assuming none. Other temperatures are unchecked, and many such glasses soften or crystallise below 600 K.", "at_300_k_w_per_m_k": 0.158, "along_x_y_and_z_at_300_k_w_per_m_k": [0.183, 0.142, 0.148], "by_temperature_w_per_m_k": {"100 K": 0.146, "150 K": 0.153, "200 K": 0.156, "250 K": 0.157, "300 K": 0.158, "400 K": 0.159, "500 K": 0.159, "600 K": 0.159}}, "dielectric_response": {"method": "Perturbation theory in r²SCAN+rVV10 by our DFT code, on one shifted k-point, with the ions' part from the harmonic modes at Γ. One soft mode can dominate that part in a cell.", "known_error": "These weren't checked against measurements, and defect levels in a quenched cell's gap can inflate them. In 99 chalcogenide cells the electronic constant was a median 6% above that of a method in VASP, and the static one 9%. In this cell, the program warned that the k-points may be too few for this response.", "electronic_dielectric_constant": 15.0, "static_dielectric_constant": 40.9, "mean_born_charges_e": {"Ge": 2.03, "Sb": 3.08, "Se": -2.29, "Te": -2.02}}, "notes_on_the_results": {"remarks": ["1 of the 6 melts ended with crystallites or stacked layers, and is left out."]}, "run_times": ["r²SCAN+rVV10 relaxation, perturbation theory with a field and Allen–Feldman sums in our DFT code (96 atoms): 979 s on 16 vCPUs (AMD EPYC)."]}